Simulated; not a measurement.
{"formula": "BaV2O6·H2O", "space_group": "P2_12_12_1", "property": "relaxed structure and ground state", "method": {"name": "r²SCAN+rVV10", "program": "dft", "in_general": "The crystal is relaxed with density functional theory in a plane-wave PAW code, using r²SCAN+rVV10, with spin. That is r²SCAN, a meta-GGA functional, with the nonlocal rVV10 term for dispersion forces. DFT starts from a learned potential's guess (PET-MAD or PET-OMat) where that lies near the starting structure, and from the starting structure too where the guess goes far. A few collinear magnetic orders are tried wherever a moment survives, and the relaxation keeps the starting symmetry unless such an order lowers it. All this is at 0 K, for perfectly ordered crystals, without zero-point energy, spin–orbit coupling or a Hubbard U."}, "values": {"volume_Å3_per_atom": 13.07, "density_g_per_cm3": 3.74, "formation_energy_eV_per_atom": -2.428, "cohesive_energy_eV_per_atom": 5.49, "band_gap_eV": 3.49, "least_direct_gap_eV": 3.53, "magnetic_order": "none"}, "structure": {"cell": {"a": 7.343, "b": 8.982, "c": 9.514}, "sites": [["Ba", "4a", 0.2411, 0.0997, 0.4789], ["V", "4a", 0.0387, 0.7682, 0.6764], ["V", "4a", 0.2314, 0.4927, 0.4972], ["O", "4a", 0.0078, 0.2407, 0.6567], ["O", "4a", 0.0569, 0.5902, 0.5925], ["O", "4a", 0.1187, 0.3783, 0.3927], ["O", "4a", 0.1205, 0.8552, 0.3224], ["O", "4a", 0.1353, 0.6072, 0.0982], ["O", "4a", 0.1392, 0.3781, 0.898], ["O", "4a", 0.2288, 0.8641, 0.6721], ["H", "4a", 0.0161, 0.8712, 0.2601], ["H", "4a", 0.1513, 0.7513, 0.3101]], "relaxed_in": "r²SCAN+rVV10", "starting_structure": "one from the Crystallography Open Database (Avtamonova et al., Izvestiya Akademii Nauk SSSR, Neorganicheskie Materialy, 1988), to which we added H by geometry", "before_relaxation": {"space_group": "P2_12_12_1", "cell": {"a": 7.412, "b": 9.011, "c": 9.741}, "sites": [["Ba", "4a", 0.2448, 0.0999, 0.4794], ["V", "4a", 0.0343, 0.7667, 0.6771], ["V", "4a", 0.2296, 0.4954, 0.4953], ["O", "4a", 0.0089, 0.2387, 0.6584], ["O", "4a", 0.054, 0.5894, 0.5916], ["O", "4a", 0.118, 0.3785, 0.396], ["O", "4a", 0.125, 0.861, 0.321], ["O", "4a", 0.1341, 0.6052, 0.0925], ["O", "4a", 0.144, 0.3736, 0.8959], ["O", "4a", 0.2213, 0.8639, 0.6709], ["H", "4a", 0.0615, 0.8351, 0.2348], ["H", "4a", 0.1735, 0.7696, 0.3637]]}}, "notes_on_the_results": {"notes": ["Relaxed BaV₂O₆·H₂O: space group P2_12_12_1, 48 atoms in the primitive cell, 13.07 Å³ per atom, 3.74 g/cm³", "Neighbours: Ba has 10 O at 2.72 to 3.04 Å [1 more O at 3.45 Å]. V1 and V2 have 4 O at 1.64 to 1.80 Å [VO₄ tetrahedron, angles 104 to 113°]. O1, O3, O5 and O7 have 1 V at 1.64 to 1.65 Å and 2 Ba at 2.72 to 3.04 Å. O2 has 2 V at 1.79 and 1.80 Å (135° apart) and 1 Ba at 2.96 Å. O4 has 2 H at 0.97 and 0.98 Å (105° apart) and 1 Ba at 2.80 Å. O6 has 2 V at 1.77 and 1.78 Å (165° apart). H1 has 1 O at 0.98 Å, and faces 1 O at 1.76 Å (O–H···O 161°). H2 has 1 O at 0.97 Å, and faces 1 O at 2.10 Å (O–H···O 131°). The shortest V–V distance is 3.32 Å and Ba–V 3.51 Å.", "DFT ends in this structure both from the starting structure and from a learned potential's guess.", "Formation energy: −2.428 eV per atom, from bcc Ba (space group Im-3m), bcc V (space group Im-3m), O₂ molecules and H₂ molecules.", "Magnetism: no moments survive from a start with parallel spins.", "Band gap (r²SCAN+rVV10): 3.49 eV, indirect, from Γ to the zone-boundary point k = (0.5, 0.5, 0). The least direct gap is 3.53 eV, at Γ. Here k is in the reciprocal axes of the conventional cell."]}, "run_times": {"this_calculation": ["The learned potential PET-OMat, first guess at the structure, which DFT may not use (48 atoms): 13 s on 4 vCPUs (Intel Xeon).", "r²SCAN+rVV10 single point, 3 runs (48 atoms): from 25 s (72 k-points) to 43 s (3×3×3 k-mesh, spin-polarised) on 16 vCPUs, summing to 95 s.", "r²SCAN+rVV10 relaxation, 3 runs (48 atoms): from 12 s (3×3×3 k-mesh, 2 steps) to 46 s (3×3×3 k-mesh, 11 steps) on 16 vCPUs, summing to 79 s.", "r²SCAN+rVV10 single point with band energies, 2 runs (48 atoms, 3×3×3 k-mesh): 17 s (bands at 12 k-points) and 45 s (bands at 43 k-points) on 16 vCPUs (AMD EPYC).", "Together these used 64 vCPU-minutes."]}}